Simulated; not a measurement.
{"formula": "Sr3Fe2(SeO3)6", "space_group": "R-3c", "property": "magnetic ground state among collinear orders", "method": {"name": "r²SCAN+U (U = 2.5 eV on Fe)", "program": "dft", "known_error": "On oxides and halides with a U in our tests, it told rightly whether a magnet has a net moment or is an antiferromagnet in 158 of 184, missed measured ordered moments by 0.3 μB on average, and gave an order to 10 of 11 that really have none. Its competing phases and elements may have used one too. Put on one zero, their energies agreed within 0.13 meV per atom in nine of ten, but about one magnetic run in fifty ended in another state."}, "notes": ["The moments are spins alone, and a site's is that within a sphere whose radius is about 0.4 of its atom's shortest bond.", "A label such as Fe1 counts that element's sites, in the structure's order.", "In our tests on oxides, the gap in r²SCAN with a U missed measured ones by 0.5 eV on average, and was about as often too wide as too narrow."], "caution": "Some of these results are doubtful; see the notes after them.", "values": {"magnetic_order": "ferrimagnetic", "kind_of_order_is_decided_in_this_method": true, "net_moment_μB_per_formula_unit": 0.0, "site_moments_μB": {"Fe1": 4.04, "Fe2": -4.05, "O1": -0.07, "O3": 0.07}, "list_of_orders": [{"order": "the ground state's order (spins opposed in all of the Fe1–Fe2 pairs at 6.06 Å)", "energy_meV_per_magnetic_atom": -5.2}, {"order": "spins opposed in 2/3 of the Fe1–Fe2 pairs at 6.06 Å", "energy_meV_per_magnetic_atom": -3.6}, {"order": "spins opposed in half of the Fe1–Fe2 pairs at 6.06 Å", "energy_meV_per_magnetic_atom": -2.8}, {"order": "spins opposed in 1/3 of the Fe1–Fe2 pairs at 6.06 Å", "energy_meV_per_magnetic_atom": -1.9}, {"order": "parallel spins", "energy_meV_per_magnetic_atom": 0}]}, "structure": {"cell": {"a": 8.823, "c": 39.382}, "sites": [["Sr", "18e", 0.4124, 0, 0.25], ["Fe", "6a", 0, 0, 0.25], ["Fe", "6b", 0, 0, 0], ["Se", "36f", 0.0019, 0.2859, 0.8043], ["O", "36f", 0.0386, 0.1973, 0.0313], ["O", "36f", 0.0619, 0.2379, 0.3882], ["O", "36f", 0.0968, 0.2141, 0.2194]], "relaxed_in": "r²SCAN+U (U = 2.5 eV on Fe)", "starting_structure": "a calculated one from the Materials Project"}, "ground_state": {"method": "r²SCAN+U", "program": "dft", "energy_above_hull_meV_per_atom": 0}, "notes_on_the_results": {"notes": ["By their coarse meshes of k-points, the list's energies can be several meV off.", "Its opposed Fe moments are equal, as in an antiferromagnet, and it counts as ferrimagnetic only because no symmetry relates their sites. Spins are opposed in all of the Fe1–Fe2 pairs at 6.06 Å and in none of the Fe1–Fe1 pairs at 8.31 Å.", "This is the lowest state found from six collinear starts. The list's distances and energies, per Fe, are from rougher runs with fewer k-points, on the structure relaxed from parallel spins. With the full k-points, and relaxed only where that promised a gain, this state lies 5.2 meV per Fe below parallel spins. Relaxing this order promised next to no gain, so its structure is the one to which the parallel start relaxed. The list leaves out the state without moments, which lies at +2767."]}}